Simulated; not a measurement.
{"series": "Exchange of hydroxide, oxide or water for C₂H₈O₇P₂, to give M(IV) with 1 × 1-hydroxyethane-1,1-diphosphonate, at a net charge of 0", "what_changes": "the element M", "about": "These values are gathered from the members' own records, and the series may have further members that aren't given here. A pair of members is compared in the methods that have both. The methods disagree on it if two put it in opposite orders, each by more than any stated margin, and it's otherwise too close to tell if one is within that margin. Signs are counted likewise. A percentage is null where the mean size is within the margin. Agreement between methods doesn't show that they're right.", "quantities": [{"quantity": "log₁₀ K of exchange, with 12 outer waters", "methods_and_checks": ["Single points in def2-TZVPD and SMD water, with any CCSD(T) in a local approximation (DLPNO) and near its basis limit, on B3LYP-D4's structures and vibrations of the lowest forms that a learned potential proposed, at 25 °C. Any CCSD(T) has ωB97M-V's outer waters. All methods share their arrangements, which scatter by about 6 kJ/mol a solute, so small differences between members may be chance. We found too few measured constants of this sort to check it. As a rough guide, this is the check of our binding constants. Against 553 binding constants that were measured, or follow from measured constants, ωB97M-V's values with 12 outer waters were 2.5 powers of ten off on average (50% of their mean size), with a mean error of +1.8."], "members": [{"member": "Ti", "note": "[Ti(OH)₄(H₂O)₂] + C₂H₈O₇P₂ ⇌ [TiO(C₂H₆O₇P₂)(H₂O)₃] + 2 H₂O.", "ωB97M-V": 14.0, "PBE0-D3(BJ)": 13.2, "r²SCAN-D4": 10.1}, {"member": "Zr", "note": "[Zr(OH)₄(H₂O)₂] + C₂H₈O₇P₂ ⇌ [Zr(C₂H₅O₇P₂)(OH)(H₂O)₄] + H₂O.", "ωB97M-V": 17.2, "PBE0-D3(BJ)": 13.1, "r²SCAN-D4": 12.7}, {"member": "Ru", "note": "[Ru(OH)₄(H₂O)₂] + C₂H₈O₇P₂ ⇌ [Ru(C₂H₅O₇P₂)(OH)(H₂O)₂] + 3 H₂O.", "ωB97M-V": 9.5, "PBE0-D3(BJ)": 11.4, "r²SCAN-D4": 8.0}, {"member": "Sn", "note": "[Sn(OH)₄(H₂O)₂] + C₂H₈O₇P₂ ⇌ [Sn(C₂H₆O₇P₂)(OH)₂(H₂O)₂] + 2 H₂O.", "ωB97M-V": 5.9, "PBE0-D3(BJ)": 6.1, "r²SCAN-D4": 3.9}, {"member": "Hf", "note": "[Hf(OH)₄(H₂O)₂] + C₂H₈O₇P₂ ⇌ [Hf(C₂H₅O₇P₂)(OH)(H₂O)₃] + 2 H₂O.", "ωB97M-V": 16.9, "PBE0-D3(BJ)": 14.6, "r²SCAN-D4": 13.5}], "agreement": {"margin": 0.5, "all methods": {"on_each_member's_sign": {"agree": 5, "disagree": 0}, "on_each_pair's_order": {"agree": 8, "disagree": 0, "too_close_to_tell": 2}}, "PBE0-D3(BJ) against ωB97M-V": {"on_each_member's_sign": {"agree": 5, "disagree": 0}, "on_each_pair's_order": {"agree": 8, "disagree": 0, "too_close_to_tell": 2}, "mean_difference": -1.02, "mean_absolute_difference_as_percent_of_the_mean_size": 14.6, "mean_absolute_difference_in_changes_between_members_as_percent_of_their_mean_size": 48.3}, "r²SCAN-D4 against ωB97M-V": {"on_each_member's_sign": {"agree": 5, "disagree": 0}, "on_each_pair's_order": {"agree": 9, "disagree": 0, "too_close_to_tell": 1}, "mean_difference": -3.06, "mean_absolute_difference_as_percent_of_the_mean_size": 24.1, "mean_absolute_difference_in_changes_between_members_as_percent_of_their_mean_size": 26.3}}}, {"quantity": "log₁₀ K of exchange, with no outer waters", "methods_and_checks": ["Single points in def2-TZVPD and SMD water, with any CCSD(T) in a local approximation (DLPNO) and near its basis limit, on B3LYP-D4's structures and vibrations of the lowest forms that a learned potential proposed, at 25 °C. Each species' form was chosen by ωB97M-V, allowing for outer waters, and so needn't be its lowest without them, or in another method. We found too few measured constants of this sort to check it. As a rough guide, this is the check of our binding constants. Against 553 binding constants that were measured, or follow from measured constants, ωB97M-V's values with no outer waters were 9.3 powers of ten off on average (185% of their mean size), with a mean error of +9.3."], "members": [{"member": "Ti", "note": "[Ti(OH)₄(H₂O)₂] + C₂H₈O₇P₂ ⇌ [TiO(C₂H₆O₇P₂)(H₂O)₃] + 2 H₂O.", "ωB97M-V": 18.3, "PBE0-D3(BJ)": 17.8, "r²SCAN-D4": 15.3, "LC-ωPBE-D3(BJ)": 21.0}, {"member": "Zr", "note": "[Zr(OH)₄(H₂O)₂] + C₂H₈O₇P₂ ⇌ [Zr(C₂H₅O₇P₂)(OH)(H₂O)₄] + H₂O.", "ωB97M-V": 19.1, "PBE0-D3(BJ)": 17.3, "r²SCAN-D4": 18.0, "LC-ωPBE-D3(BJ)": 19.4}, {"member": "Ru", "note": "[Ru(OH)₄(H₂O)₂] + C₂H₈O₇P₂ ⇌ [Ru(C₂H₅O₇P₂)(OH)(H₂O)₂] + 3 H₂O.", "ωB97M-V": 17.6, "PBE0-D3(BJ)": 18.6, "r²SCAN-D4": 17.5, "LC-ωPBE-D3(BJ)": 19.2}, {"member": "Sn", "note": "[Sn(OH)₄(H₂O)₂] + C₂H₈O₇P₂ ⇌ [Sn(C₂H₆O₇P₂)(OH)₂(H₂O)₂] + 2 H₂O.", "ωB97M-V": 15.1, "PBE0-D3(BJ)": 15.9, "r²SCAN-D4": 15.0, "LC-ωPBE-D3(BJ)": 16.8}, {"member": "Hf", "note": "[Hf(OH)₄(H₂O)₂] + C₂H₈O₇P₂ ⇌ [Hf(C₂H₅O₇P₂)(OH)(H₂O)₃] + 2 H₂O.", "ωB97M-V": 19.4, "PBE0-D3(BJ)": 18.2, "r²SCAN-D4": 17.8, "LC-ωPBE-D3(BJ)": 20.4}], "agreement": {"margin": 0.5, "all methods": {"on_each_member's_sign": {"agree": 5, "disagree": 0}, "on_each_pair's_order": {"agree": 3, "disagree": 4, "too_close_to_tell": 3}}, "PBE0-D3(BJ) against ωB97M-V": {"on_each_member's_sign": {"agree": 5, "disagree": 0}, "on_each_pair's_order": {"agree": 4, "disagree": 2, "too_close_to_tell": 4}, "mean_difference": -0.34, "mean_absolute_difference_as_percent_of_the_mean_size": 5.9, "mean_absolute_difference_in_changes_between_members_as_percent_of_their_mean_size": 75.2}, "r²SCAN-D4 against ωB97M-V": {"on_each_member's_sign": {"agree": 5, "disagree": 0}, "on_each_pair's_order": {"agree": 5, "disagree": 1, "too_close_to_tell": 4}, "mean_difference": -1.18, "mean_absolute_difference_as_percent_of_the_mean_size": 6.6, "mean_absolute_difference_in_changes_between_members_as_percent_of_their_mean_size": 72.3}, "LC-ωPBE-D3(BJ) against ωB97M-V": {"on_each_member's_sign": {"agree": 5, "disagree": 0}, "on_each_pair's_order": {"agree": 6, "disagree": 2, "too_close_to_tell": 2}, "mean_difference": 1.46, "mean_absolute_difference_as_percent_of_the_mean_size": 8.2, "mean_absolute_difference_in_changes_between_members_as_percent_of_their_mean_size": 54.5}}}, {"quantity": "the product's shortest bond from the centre to that ligand, in Å", "methods_and_checks": ["B3LYP-D4 in C-PCM water, with no outer waters. Each species' form was chosen by ωB97M-V, allowing for outer waters, and so needn't be its lowest without them, or in another method."], "members": [{"member": "Ti", "note": "In [TiO(C₂H₆O₇P₂)(H₂O)₃].", "B3LYP-D4": 1.965}, {"member": "Zr", "note": "In [Zr(C₂H₅O₇P₂)(OH)(H₂O)₄].", "B3LYP-D4": 2.138}, {"member": "Ru", "note": "In [Ru(C₂H₅O₇P₂)(OH)(H₂O)₂].", "B3LYP-D4": 1.92}, {"member": "Sn", "note": "In [Sn(C₂H₆O₇P₂)(OH)₂(H₂O)₂].", "B3LYP-D4": 2.083}, {"member": "Hf", "note": "In [Hf(C₂H₅O₇P₂)(OH)(H₂O)₃].", "B3LYP-D4": 2.16}]}]}